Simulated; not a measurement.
{"material": "amorphous Si₆₀Mg₄₀ oxynitride with 51% N", "family": "silicate glasses and oxynitrides", "design": {"base": "Si", "second": "Mg", "second_percent": 40, "third": null, "third_percent": 0, "fourth": null, "fourth_percent": 0, "nitrogen": 51}, "nominal_atomic_percent": {"Mg": 17.58, "N": 28.58, "O": 27.46, "Si": 26.37}, "method": "The learned potential PET-MAD-S 1.6 cooled 6 melts of about 99 atoms (starting temperature 3700 to 4200 K) at 81 to 91 K/ps, with its pressure corrected to DFT's, to 45% of their starting temperature, and then to 300 K in a few ps. r²SCAN+rVV10 then relaxed each glass's atoms and volume at 0 K. Springs kept the hot anions from pairing. So fast a quench leaves more disorder than a real glass has, and the composition may really crystallise or unmix. VASP then calculated the cells in r²SCAN+rVV10 at one k-point, without spin. A cell counts as relaxed if no force is over 0.15 eV/Å. A learned potential proposes how the ions follow a strain or a field, and directions in which it slides are pinned. That can leave one cell's modulus a fifth too high. The moduli are Voigt's averages, an upper bound. Neighbours are counted within 1.32 times the cation's usual distance to its three nearest anions, and their means are over the cations. The mean bond length averages each kind of bond's median. The formation energy is from the elements' crystals and molecules, whose runs had their own cutoff and k-meshes, with no correction. The electrons' responses are plain r²SCAN's. The spectrum is of independent electrons on a finer mesh, with the empty bands raised by HSE06's shift. Tauc's line is fitted where α is 30,000 to 200,000 per cm, and no gap is given where it ends well below the cells' lowest transitions. The index is at 633 nm, from ε∞ in a finite field, with that spectrum's dispersion.", "check_against_measurements": {"summary": "Against measurements on dense films and bulk glasses of oxides and oxynitrides, this method's mean error, and its root-mean-square error in a change, were: density 1% low and 5% (45 cases); Young's modulus 18% low and 21% (29 cases); index 1% high and 3% (34 cases); dielectric constant κ 3% low and 37% (76 cases); Tauc gap 13% low and 23% (31 cases, and 1 with no value). Over amorphous materials of all sorts, they were 1% high and 2% for 50 bond lengths, and 1% high and 13% for 53 coordination numbers. No formation energy or thermal conductivity was compared.", "properties": {"density": {"bar": "met", "least_change_taken_as_resolved": "12%"}, "Young's modulus": {"bar": "missed, with an error in a change of 21% (23% among films), against a bar of 11% and 64% for predicting no change", "least_change_taken_as_resolved": "26%"}, "refractive index": {"bar": "missed, with an error in a change of 4.1% among films, against a bar of 3.5% and 19% for predicting no change", "least_change_taken_as_resolved": "7%"}, "dielectric constant κ": {"bar": "missed, with an error in a change of 37% (45% among films), against a bar of 15% and 90% for predicting no change", "least_change_taken_as_resolved": "45%"}, "Tauc gap": {"bar": "missed, with an error in a change of 23%, against a bar of 9% and 39% for predicting no change", "least_change_taken_as_resolved": "26%"}, "mean bond length": {"bar": "missed, with an error in a change of 2.7% among films, against a bar of 2% and 22% for predicting no change", "least_change_taken_as_resolved": "4%"}, "mean coordination number": {"bar": "missed, with an error in a change of 13% (15% among films), against a bar of 10% and 69% for predicting no change", "least_change_taken_as_resolved": "17%"}}}, "density_g_per_cm3": {"mean": 2.926, "standard_error": 0.019, "cells": 6}, "youngs_modulus_gpa": {"mean": 158.593, "standard_error": 3.381, "cells": 6}, "refractive_index": {"mean": 1.818, "standard_error": 0.004, "cells": 4}, "static_dielectric_constant": {"mean": 9.085, "standard_error": 0.239, "cells": 4}, "tauc_gap_ev": {"mean": 4.704, "standard_error": 0.204, "cells": 4}, "mean_coordination": {"mean": 4.272, "standard_error": 0.019, "cells": 6}, "mean_bond_length_angstrom": {"mean": 1.87, "standard_error": 0.005, "cells": 6}, "formation_energy_ev_per_atom": {"mean": -2.006, "standard_error": 0.011, "cells": 6}, "reuss_lower_bound_on_youngs_modulus_gpa": 152.42, "neighbours": {"Mg": {"N": {"number": 2.221, "median_distance_angstrom": 2.152}, "O": {"number": 2.452, "median_distance_angstrom": 2.043}}, "N": {"Mg": {"number": 1.359, "median_distance_angstrom": 2.152}, "Si": {"number": 2.271, "median_distance_angstrom": 1.724}}, "O": {"Mg": {"number": 1.564, "median_distance_angstrom": 2.043}, "Si": {"number": 1.491, "median_distance_angstrom": 1.655}}, "Si": {"N": {"number": 2.459, "median_distance_angstrom": 1.724}, "O": {"number": 1.548, "median_distance_angstrom": 1.655}}}, "spectrum": {"note": "Near and below the gap it includes the defect states that so fast a quench leaves.", "photon_energy_ev": [3.7, 4.2, 4.7, 5.2, 5.7, 6.2, 6.7, 7.2, 7.7], "epsilon_2": [0.0, 0.013, 0.083, 0.145, 0.288, 0.485, 0.902, 1.312, 1.87]}, "notes_on_the_results": {"remarks": ["HSE06's highest filled and lowest empty levels at Γ, which may be a defect's, lie 4.06, 3.90, 4.57, 4.40 eV apart in the cells. It puts the six levels on each side of the gap 0.90 eV further apart, on average, than r²SCAN does.", "Tauc's line is fitted to the cells' mean r²SCAN spectrum of independent electrons, raised by that much, where α is 30,000 to 200,000 cm⁻¹. α first reaches 10,000 cm⁻¹ at 4.70 eV and 100,000 cm⁻¹ at 6.50 eV.", "The cells' own indices are 1.817, 1.822, 1.807, 1.827, and those cells' mean density is 2.901 g/cm³."]}, "run_times": ["melt and quench on the learned potential PET-MAD-S 1.6 (with VASP's single points, to correct its pressure), 6 runs (98 to 104 atoms): 3,058 to 5,077 s each on 4 vCPUs (AMD EPYC, Intel Xeon).", "r²SCAN+rVV10 relaxation in VASP, 6 runs (98 to 104 atoms): 166 to 417 s each on 16 vCPUs (AMD EPYC, Intel Xeon).", "r²SCAN response to a field in VASP, 4 runs (98 to 104 atoms): 416 to 719 s each on 16 vCPUs (AMD EPYC, Intel Xeon).", "r²SCAN+rVV10 force constants in VASP, 4 runs (98 to 104 atoms): 332 to 671 s each on 16 vCPUs (AMD EPYC, Intel Xeon).", "r²SCAN+rVV10 elastic constants in VASP, 6 runs (98 to 104 atoms): 527 to 934 s each on 16 vCPUs (AMD EPYC, Intel Xeon).", "HSE06 levels in VASP, 4 runs (98 to 104 atoms): 94 to 136 s each on 16 vCPUs (AMD EPYC, Intel Xeon).", "r²SCAN optical spectrum in VASP, 4 runs (98 to 104 atoms): 289 to 702 s each on 16 vCPUs (AMD EPYC, Intel Xeon)."]}